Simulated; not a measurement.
{"formula": "Zn0.25Fe0.75Cr2O4", "space_group": "Fd-3m", "property": "random alloy", "of": {"alloy": "Zn1-xFexCr2O4", "x": 0.75}, "method": {"name": "r²SCAN+U (U = 2.5 eV on Fe and 1 eV on Cr) on a special quasirandom cell of 112 atoms, at 0 K and without the entropy of mixing; the gap is HSE06's without spin–orbit coupling, from that cell's highest filled level to its lowest empty one", "program": "The DFT code, and icet 4.0 for the arrangement", "known_error": "In our tests on 44 magnetic insulators of 3d metals, HSE06 missed the measured gap, mostly an edge of absorption, by 0.7 eV on average, and was usually too wide."}, "notes": ["The gap is that of one small arrangement, whose outermost levels may lie on a few atoms, so it can differ in a larger cell.", "In our tests two codes' mixing energies differed by up to 1.3 meV per atom, which here would be 0.05 eV in the interaction parameter.", "r²SCAN+U can choose the wrong magnetic order for an end member, or give one to a crystal that really has none.", "The cell holds only 4 Zn atoms, so it is a rough stand-in for a random alloy.", "The distances are means over each shared site's 4 nearest atoms.", "The formation energy is relative to Fe's fitted energy, hcp Zn, Cr's fitted energy and O₂'s fitted energy."], "caution": "Some of these results are doubtful; see the notes after them.", "structure": {"origin_choice": 2, "cell": {"a": 8.385}, "sites": [[{"Zn": 0.25, "Fe": 0.75}, "8a", 0.125, 0.125, 0.125], ["Cr", "16d", 0.5, 0.5, 0.5], ["O", "32e", 0.2625, 0.2625, 0.2625]], "relaxed_in": "r²SCAN+U", "starting_structure": "one between the relaxed ZnCr2O4 and FeCr2O4, both begun in the structure of ZnCr2O4, which is a measured one from the Crystallography Open Database"}, "values": {"band_gap_eV": 2.72, "mixing_energy_meV_per_atom": 1.8, "interaction_parameter_eV_per_shared_site": 0.068, "formation_energy_eV_per_atom": -2.188, "net_spin_moment_μB_per_atom": 0.43, "mean_sizes_of_spin_moments_in_atomic_spheres_μB": {"Fe": 3.32, "Cr": 2.46}, "density_g_per_cm3": 5.1, "volume_Å3_per_atom": 10.53, "volume_above_vegards_law_percent": 0.1, "mean_nearest_neighbour_distances_Å": {"Zn–O": 1.98, "Fe–O": 2.0}}, "ground_state": {"method": "r²SCAN+U", "program": "dft", "energy_above_hull_meV_per_atom": 2}, "notes_on_the_results": {"notes": ["Those differ slightly, which adds to the error of any difference between the runs, and can by itself fail a check.", "The cell's spins were started in the ferrimagnetic order that was found for FeCr2O4, with its ions' orbitals filled as in the end members. Another cell, which was started in ZnCr2O4's order, gave a mixing energy of 3.3 meV per atom, at x = 0.75. No other start was tried, so a lower state may exist, and a real alloy's spins may be disordered. The mixing energy is taken from each end member's own lowest state, which for ZnCr2O4 is antiferromagnetic.", "Of its spins, 12 of the 12 on Fe ended against the net moment, and none had turned over.", "The structure is the supercell's average, in ZnCr2O4's symmetry, and the atoms lie up to 0.04 Å from its sites. A learned potential took the relaxation's first steps, and DFT finished it."]}, "run_times": {"this_property": ["r²SCAN+U single point, 8 runs: from 5 s (14 atoms, 4×4×4 k-mesh, light settings) to 15 s (28 atoms, 32 k-points, spin-polarised, light settings) on 4 vCPUs (AMD EPYC), summing to 78 s.", "r²SCAN+U single point (28 atoms, 150 k-points, spin-polarised): 15 s on 16 vCPUs (AMD EPYC).", "r²SCAN+U relaxation, 2 runs (14 atoms, 4×4×4 k-mesh, spin-polarised, 5 steps): 13 to 15 s each on 4 vCPUs (AMD EPYC).", "r²SCAN+U relaxation, 2 runs (28 atoms, 36 k-points, spin-polarised, 5 steps): 12 to 18 s each on 16 vCPUs (AMD EPYC).", "r²SCAN+U single point with band energies, 3 runs (28 atoms, 150 k-points, spin-polarised): from 30 s (bands at 19 k-points) to 41 s (bands at 65 k-points) on 16 vCPUs (AMD EPYC), summing to 1.7 min.", "The learned potential PET-OMat, first guess at the structure, which DFT may not use (14 atoms): 12 s on 4 vCPUs (AMD EPYC).", "r²SCAN+U single point, 3 runs (14 atoms): from 5 s (75 k-points, light settings) to 17 s (4×4×4 k-mesh, spin-polarised) on 4 vCPUs (AMD EPYC), summing to 36 s.", "r²SCAN+U search for the lowest filling of the orbitals, 3 runs (14 atoms, 16 k-points, spin-polarised, light settings): 6 to 84 s each on 4 vCPUs (AMD EPYC), summing to 2.8 min.", "r²SCAN+U single point, 20 runs (spin-polarised): from 5 s to 18 s (both of those: 14 atoms, 75 k-points, light settings) on 4 vCPUs (AMD EPYC), summing to 3.7 min.", "r²SCAN+U single point, 2 runs (112 atoms, 60 k-points, spin-polarised): 12 to 14 min each on 16 vCPUs (AMD EPYC).", "r²SCAN+U relaxation, 5 runs (14 atoms, spin-polarised): from 17 s (75 k-points, 6 steps) to 33 s (75 k-points, 5 steps) on 4 vCPUs (AMD EPYC), summing to 1.8 min.", "r²SCAN+U relaxation, 5 runs (spin-polarised): from 9 s (14 atoms, 245 k-points, 2 steps) to 5.2 min (112 atoms, 12 k-points, 5 steps) on 16 vCPUs (AMD EPYC), summing to 11 min.", "r²SCAN+U single point with band energies, 4 runs (spin-polarised): from 9 s (14 atoms, 245 k-points, bands at 29 k-points) to 20 min (112 atoms, 60 k-points, bands at 49 k-points) on 16 vCPUs (AMD EPYC), summing to 35 min.", "r²SCAN+U single point with band energies, 2 runs (14 atoms, 245 k-points, spin-polarised): 14 s (bands at 7 k-points) and 17 s (bands at 14 k-points) on 4 vCPUs (AMD EPYC).", "The learned potential PET-OMat, relaxations of the shaken end members, with the choice of their supercell, 2 runs (112 atoms): 45 to 52 s each on 4 vCPUs (AMD EPYC).", "icet and the learned potential PET-OMat, search for a special quasirandom structure, and its relaxation to start DFT from, 2 runs (112 atoms): 32 to 36 s each on 4 vCPUs (AMD EPYC).", "HSE06 single point with band energies (112 atoms, 4 k-points, bands at 1 k-point, spin-polarised): 4.7 min on 32 vCPUs (AMD EPYC).", "Together these used 23 vCPU-hours.", "Its runs, timed or not, include those on its pure end members."]}}